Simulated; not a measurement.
{"step": "Si2H6* → 2 SiH3*", "covered_by": "Br*, 10 in the cell, or 6.5 a nm²", "face": "NbSi₂(10-12)", "about": "Part of a network of reactions for the thermal atomic layer deposition of NbSi2 on itself. The slab was cut from the crystal at rev-vdW-DF2's lattice (a = 4.810, c = 6.607 Å), and is 7.6 Å thick, with its lowest 52% of atoms held and Si outermost. In rev-vdW-DF2 it had the lowest surface energy, by only 1 to 3%, of 24 endings of 6 low-index faces that aren't polar, each in its smallest cell, at chemical potentials midway between those of the film's equilibria with its two neighbouring solids. In rev-vdW-DF2's tests of this slab with Cl, CO and an adatom, a finer k-mesh than the energies' moved an energy of adsorption by up to 0.006 eV (0.5%), a wider cell (where the site was the same) by 0.01 eV (1.0%), and more held layers by 0.03 eV (2.5%), where the percentages are of those energies' mean size.", "method": "Plane-wave PAW DFT in our DFT code. rev-vdW-DF2 made the structures and vibrations, from starts that learned potentials proposed, and r²SCAN+rVV10, optB88-vdW and RPBE are single points on those structures. optB88-vdW is close kin to rev-vdW-DF2, so their agreement shows little. RPBE has no dispersion, so it binds large fragments too weakly, to the slab and to each other. A star marks what is adsorbed. Energies are electronic, with no zero-point energy unless they say so. PET-MAD ran with D3 dispersion. The slab is Nb27Si60, with its lowest 45 atoms held, in a cell of 1.53 nm² by 25 Å, with a dipole correction. Its k-mesh is 2×2 shifted for structures and 3×3 shifted for energies, which are extrapolated from a Gaussian smearing of 0.2 eV. Each energy had a search for lower electronic states. rev-vdW-DF2's also tested for a magnet, and the other methods have spin only where it found one. In a bond or a structure the slab's atoms are marked (s) and the layer's (l), and z is from the slab's highest atom under the layer alone. Atoms count as bonded within 1.22 times the sum of their covalent radii plus 0.1 Å, and hollows of different stacking aren't told apart. Wavenumbers are with the slab held still, so by the reduced mass the stretch of a bond to one of its atoms is too low, by up to about half where that atom is much the lighter. The layer is held still too, so the stretch of a heavy atom's bond to one of its light atoms can be several times too low. The layer's copies are spectators, and whatever the equation names is added to them. Every structure has that same count, which stay whole on the slab but are arranged anew, and its energy is taken against the layer alone, as its own search arranged it, which needn't be the lowest way. What is added can squeeze the spectators into the rest of a small cell, which can cost more than on a wide face at this coverage. Only a metal atom that is added, bare or in a complex, may bond to spectators, and not if one of its ligands is their like. Any other bond to one counts as another species, and so as another step. Whether such a layer would form, or last at a process's temperature, isn't tested here. Each reactant and product is at its lowest found, in a cell of its own with the whole layer. But Si2H6* was sought by landing the free molecule, so a lower form may lie behind a barrier. A path may pass through such a form, and the values still count from the given one.", "the_layer_alone_in_rev-vdW-DF2": {"copies_by_their_bonds": {"Br to 1 Nb and 1 Si": 6, "Br to 1 Si": 3, "Br to 1 Nb and 2 Si": 1}, "it_rebuilds_the_face": "It moves atoms of the slab by up to about 1.2 Å."}, "search": "The learned potential PET-MAD began 18 scans and 40 guesses with the bonds half made, tried tops in 96 further arrangements of the spectators, and refined the lowest. DFT tried 1 of its lowest paths, and a lower one may exist. Moves between sites, of the spectators too, are taken to be faster than the step.", "known_errors": ["Against 15 barriers of small molecules on Ru, Rh, Ir and NiAl, derived from measurements (three are those of functionals that match molecular beams, one of them RPBE), the mean absolute error was 0.41 eV (46% of the mean size) in rev-vdW-DF2, 0.50 (55%) in r²SCAN+rVV10, 0.35 (39%) in optB88-vdW and 0.16 (18%) in RPBE. On average rev-vdW-DF2 put the 7 from the gas 0.56 eV (77%) too low, the 5 splittings on the surface 0.29 eV (31%) too low and the 3 recombinations 0.28 eV (22%) too high. In rev-vdW-DF2, 29 differences between them of over 0.2 eV (0.87 on average) were 58% off, and 86% had the right sign. So rev-vdW-DF2 missed our pass mark (0.2 eV and 25%, with differences under 50% off and 85% right in sign). RPBE met it. Trends between faces are barely tested. No measured case had a halogen, a precursor or a large ligand, or was on Mo or a silicide.", "That check is of clean faces. Among spectators only two values were checked, water's binding among O on Ru and CO's barrier to burning among O on Rh (with 0.44 of a layer, against the measured 0.5), and the mean absolute error was 0.18 eV (20% of the mean size) in rev-vdW-DF2, 0.33 (37%) in r²SCAN+rVV10, 0.18 (21%) in optB88-vdW and 0.27 (30%) in RPBE. These are too few for a pass.", "A lower arrangement may exist. A fragment that is no step's reactant has seldom had such a start.", "Of 161 random states and tops on covered faces, a search twice as long from another seed found one lower by over 0.1 eV for 29 (18%), by 1.12 eV at most, and only a higher one for 25. It found one for 1 of the 2 that had none.", "In 14 random cases with no spin in the narrower cells, VASP's r²SCAN+rVV10 gave the saddles' heights over their two ends within 0.008 eV of this program's on average (1.0% of their mean size), and 0.04 eV at worst."], "outcome": "On the lowest proposed path DFT couldn't converge this step's saddle, so the barrier is only an estimate, which may be too high or too low. The top is no stationary point: DFT relaxed it with its reacting coordinates held where PET-MAD's path was highest, and with springs on any other bond within the adsorbate that was about to part. ", "top_above_the_reactants_eV": {"clean": {"rev-vdW-DF2": 0.22, "r²SCAN+rVV10": 0.22, "optB88-vdW": 0.29, "RPBE": 0.33}}, "top_above_the_free_molecule_eV": {"clean": {"rev-vdW-DF2": -0.75, "r²SCAN+rVV10": -0.77, "optB88-vdW": -0.53, "RPBE": 0.19}}, "top_above_the_products_eV": {"clean": {"rev-vdW-DF2": 1.18, "r²SCAN+rVV10": 1.31, "optB88-vdW": 1.31, "RPBE": 1.12}}, "reaction_energy_eV": {"covered": {"rev-vdW-DF2": -0.29, "r²SCAN+rVV10": -0.18, "optB88-vdW": 0.06, "RPBE": 0.65, "range": "0.94 eV, 319% of their mean size (0.35 eV without RPBE)", "signs": "differ"}, "clean": {"rev-vdW-DF2": -0.96, "r²SCAN+rVV10": -1.08, "optB88-vdW": -1.01, "RPBE": -0.79}}, "in_rev-vdW-DF2": {"apart": {"Si2H6*": "it lies clear of the slab", "SiH3*": "Si to 2 Nb and 1 Si; H to 1 Nb"}, "at_the_top": {"bonds_to_the_slab_Å": {"Si1–Si(s)": [2.69], "Si5–Si(s)": [2.61, 2.93], "Si5–Nb(s)": [2.64, 2.71], "H7–Nb(s)": [1.89], "H8–Nb(s)": [1.85]}, "own_bonds_Å": {"Si1–H2": 1.49, "Si1–H3": 1.5, "Si1–H4": 1.5, "Si1–Si5": 2.56, "Si5–H6": 1.5, "Si5–H7": 1.7, "Si5–H8": 1.73}, "bader_charge_e": -0.33, "bader_charges_e": {"Si1": 1.88, "H2": -0.63, "H3": -0.61, "H4": -0.62, "Si5": 1.24, "H6": -0.59, "H7": -0.52, "H8": -0.49}, "work_function_eV": {"the_layer_alone": 4.99, "with_it": 5.2}, "wavenumbers_cm-1": "125i 116 142 147 214 226 266 441 453 476 522 583 671 814 863 920 984 1157 1466 1580 2072 2096 2113 2163", "to_the_nearest_spectators_Å": ["H8–Br(l) 2.70", "H4–Br(l) 2.71", "H2–Br(l) 2.88"]}}, "notes": ["Si2H6* is bound differently on the clean face (Si to 2 Nb and 1 Si; H to 1 Nb (×2)), so the two faces' values are of unlike states.", "On the clean face, the saddle's mode hardly changes the reacting Si–Si distance, so it's mainly another motion, such as a turn, a slide or an approach to the slab.", "In RPBE the reactant lies above the free molecule at this structure, so barriers and rates from that state mean little there."], "doubts": ["Some of these results are doubtful; see the notes after them."], "notes_on_the_results": {"doubts": ["Si2H6*, with the layer, moves an atom of the slab by about 1.21 Å, so it doesn't simply lie on the face as that was cut.", "In rev-vdW-DF2 1 of 5 starts of Si2H6* didn't stay as they were. The lowest of those became SiH3SiH2* + H*, 0.86 eV above the given state, which may be short-lived.", "In rev-vdW-DF2 2 of 4 starts of Si2H6* on the clean face didn't stay as they were. The lowest of those became SiH3SiH2* + H*, 0.05 eV above the given state, which may be short-lived.", "On PET-MAD 15 of 40 starts of Si2H6* on the clean face broke up, so it may split as it lands. Its state is only the lowest that stayed whole.", "SiH3*, with the layer, moves an atom of the slab by about 1.22 Å, so it doesn't simply lie on the face as that was cut.", "The top, with the layer, moves an atom of the slab by about 1.52 Å, so it doesn't simply lie on the face as that was cut."]}, "run_times": ["a search for a fragment's layers with the learned potential PET-MAD (109 atoms): 3,248 s on 16 vCPUs (AMD EPYC).", "anneals by molecular dynamics, and relaxations with a learned potential, and not DFT (97 atoms): 101 s on one shared H100.", "relaxations with a learned potential, and not DFT (97 atoms): 2 s on one shared H100.", "rev-vdW-DF2 relaxation of a slab in our DFT code, 5 runs (97 atoms): 84 to 271 s each on 16 vCPUs (AMD EPYC, Intel Xeon).", "rev-vdW-DF2 single point on a slab in our DFT code, with a search for lower electronic states, 3 runs (97 to 105 atoms): 35 to 372 s each on 16 vCPUs (AMD EPYC, Intel Xeon).", "a search for a fragment's poses with the learned potential PET-MAD (95 atoms): 325 s on 16 vCPUs (AMD EPYC).", "a search for a step's saddles with the learned potential PET-MAD, 2 runs (95 to 105 atoms): 657 to 1,843 s each on 16 vCPUs (AMD EPYC, Intel Xeon).", "a search for a fragment's poses among spectators with the learned potential PET-MAD (105 atoms): 1,519 s on 16 vCPUs (AMD EPYC).", "rev-vdW-DF2 search for a saddle and its ends in our DFT code, with the learned potential PET-MAD choosing the steps (105 atoms): 1,341 s on 16 vCPUs (Intel Xeon).", "r²SCAN+rVV10 single point on a slab in our DFT code, with a search for lower electronic states, 2 runs (97 to 105 atoms): 137 to 182 s each on 16 vCPUs (AMD EPYC).", "optB88-vdW single point on a slab in our DFT code, with a search for lower electronic states, 2 runs (97 to 105 atoms): 50 to 94 s each on 16 vCPUs (AMD EPYC, Intel Xeon).", "RPBE single point on a slab in our DFT code, with a search for lower electronic states, 2 runs (97 to 105 atoms): 42 to 103 s each on 16 vCPUs (AMD EPYC, Intel Xeon).", "rev-vdW-DF2 force constants of an adsorbate by finite differences in our DFT code, 2 runs (105 atoms): 396 to 525 s each on 16 vCPUs (AMD EPYC, Intel Xeon)."]}